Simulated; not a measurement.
{"step": "TiCp2* → Ti(Cp)* + (Cp)*", "abbreviations": {"Cp": "cyclopentadienyl, C5H5"}, "face": "C54-TiSi₂(131)", "about": "Part of a network of reactions for the thermal atomic layer deposition of TiSi2 on itself. The slab was cut from the crystal at rev-vdW-DF2's lattice (a = 4.805, b = 8.267, c = 8.541 Å), and is 7.5 Å thick, with its lowest 50% of atoms held and Si and Ti outermost. In rev-vdW-DF2 its surface energy is 10% above that of the lowest face that was tried, (111), at chemical potentials midway between those of the film's equilibria with its two neighbouring solids. In rev-vdW-DF2's tests of this slab with Cl, CO and an adatom, a finer k-mesh than the energies' moved an energy of adsorption by up to 0.01 eV (0.8%), a wider cell (where the site was the same) by 0.008 eV (0.5%), and more held layers by 0.01 eV (0.7%), where the percentages are of those energies' mean size. By rev-vdW-DF2's static energies this ending would take up more Si even at the film's Si-poor limit, so a lone fragment here binds to a face that would probably be partly covered. The film is taken to be this form of the crystal, though it may grow in another, or be amorphous.", "method": "Plane-wave PAW DFT in our DFT code. rev-vdW-DF2 made the structures and vibrations, from starts that learned potentials proposed, and r²SCAN+rVV10, optB88-vdW and RPBE are single points on those structures. optB88-vdW is close kin to rev-vdW-DF2, so their agreement shows little, and RPBE has no dispersion, so it binds large fragments too weakly. A star marks what is adsorbed. Each fragment is alone in its cell on a clean face, where a film that grows is crowded and rough. Energies are electronic, with no zero-point energy unless they say so. The slab is Ti40Si80, with its lowest 60 atoms held, in a cell of 1.84 nm² by 25 Å, with a dipole correction. Its k-mesh is 2×2 shifted for structures and 3×3 for energies, which are extrapolated from a Gaussian smearing of 0.2 eV. Each energy had a search for lower electronic states. rev-vdW-DF2's also tested for a magnet, and the other methods have spin only where it found one. Wavenumbers are with the slab held still, so by the reduced mass the stretch of a bond to one of its atoms is too low, by up to about half where that atom is much the lighter. Reactants and products are each at their lowest found, and apart, from runs that aren't among those timed here. Atoms count as bonded within 1.22 times the sum of their covalent radii plus 0.1 Å, and hollows of different stacking aren't told apart.", "search": "The learned potential PET-MAD began 32 scans, and refined the lowest, which it also tried at 24 other places. Another learned potential climbed from 32 copies of the lowest tops. DFT tried 2 of the lowest paths, and a lower one may exist. Moves between sites and conformers are taken to be faster than the step. One calculator jumped between all these structures, which is the likely cause of any warning on its trajectory's energy.", "known_errors": ["Against 15 barriers of small molecules on Ru, Rh, Ir and NiAl, derived from measurements (three are those of functionals that match molecular beams, one of them RPBE), the mean absolute error was 0.41 eV (46% of the mean size) in rev-vdW-DF2, 0.50 (55%) in r²SCAN+rVV10, 0.35 (39%) in optB88-vdW and 0.16 (18%) in RPBE. On average rev-vdW-DF2 put the 7 from the gas 0.56 eV (77%) too low, the 5 splittings on the surface 0.29 eV (31%) too low and the 3 recombinations 0.28 eV (22%) too high. In rev-vdW-DF2, 29 differences between them of over 0.2 eV (0.87 on average) were 58% off, and 86% had the right sign. So rev-vdW-DF2 missed our pass mark (0.2 eV and 25%, with differences under 50% off and 85% right in sign). RPBE met it. Trends between faces are barely tested. No measured case had a halogen, a precursor or a large ligand, or was on Mo or a silicide.", "In all 26 whole reactions that were checked against tabulated enthalpies (of metal halides, carbonyls and RuO₄), all four methods put the way from the gaseous precursor to the film too far uphill, by a mean 1.6 to 1.9 eV a molecule (47% to 57% of the mean size). Their spread doesn't show this error, and how it's shared among the steps is unknown.", "A random 162 steps were searched again on PET-MAD alone, about three times as hard and from another seed. In rev-vdW-DF2 its top was over 0.1 eV lower (about 14% of a typical barrier) in 24, and that much higher in 11. Only 10 of the lower ones were converged saddles that lead to the products, and those were at most 0.5 eV lower.", "As a test of the program alone, VASP made r²SCAN+rVV10 single points on the same structures for 1099 steps of smaller fragments without spin. Its barriers differed from our DFT code's by a mean 0.004 eV (0.6% of their mean size), and by at most 0.03."], "outcome": "The top is a saddle that was converged on DFT's forces, with a negative curvature along its mode. DFT relaxations from its two sides gave the structures before and after it. Those could stop at 0.05 eV/Å, so either may be a shelf and no true minimum.", "top_above_the_reactants_eV": {"rev-vdW-DF2": 0.74, "r²SCAN+rVV10": 0.84, "optB88-vdW": 0.69, "RPBE": 0.6, "range": "0.24 eV, 33% of their mean size (0.15 eV without RPBE)"}, "reaction_energy_eV": {"rev-vdW-DF2": -0.14, "r²SCAN+rVV10": -0.23, "optB88-vdW": -0.17, "RPBE": -0.41, "range": "0.27 eV, 114% of their mean size (0.09 eV without RPBE)", "signs": "agree"}, "rates": {"about": "By transition-state theory, at kT/h over the highest in free energy of the top and the two sides, with no tunnelling, diffusion or count of equivalent paths. Where two fragments meet, a constant is per site, and is to be multiplied by both coverages. The adsorbate's atoms vibrate harmonically on a rigid slab, with imaginary modes and those under 50 cm⁻¹ raised to that, which understates the entropy of what is loosely bound.", "°C": [200, 300, 400], "forward": {"rev-vdW-DF2_zero_point_change_to_the_top_eV": 0.02, "rev-vdW-DF2_prefactor_over_the_top_at_300_°C_per_s": "6.3e+12", "log10_rate_constant_per_s": {"rev-vdW-DF2": [4.7, 6.1, 7.1], "r²SCAN+rVV10": [3.7, 5.3, 6.4], "optB88-vdW": [5.3, 6.6, 7.5], "RPBE": [6.2, 7.4, 8.2], "range": [2.5, 2.1, 1.8], "range_without_RPBE": [1.6, 1.3, 1.1]}}, "backward": {"rev-vdW-DF2_zero_point_change_to_the_top_eV": 0.0, "rev-vdW-DF2_prefactor_over_the_top_at_300_°C_per_s": "1.1e+12", "log10_rate_constant_per_s": {"rev-vdW-DF2": [2.6, 4.3, 5.5], "r²SCAN+rVV10": [0.6, 2.6, 4.0], "optB88-vdW": [2.8, 4.5, 5.6], "RPBE": [1.3, 3.2, 4.5], "range": [2.2, 1.9, 1.6], "range_without_RPBE": [2.2, 1.9, 1.6]}}}, "in_rev-vdW-DF2": {"apart": {"TiCp2*": "Ti to 3 Si and 2 Ti; C to 1 Ti (×6); H to 1 Ti", "Ti(Cp)*": "Ti to 3 Si and 2 Ti; C to 1 Ti", "(Cp)*": "C to 1 Ti (×5)"}, "along_the_path": {"before": {"eV_against_the_top_on_the_structures_mesh": -0.71, "parting_Ti1–C18_Å": 2.44, "bonded": "Ti to 3 Si and 2 Ti; C to 1 Ti (×6); H to 1 Ti"}, "top": {"eV_against_the_top_on_the_structures_mesh": 0.0, "parting_Ti1–C18_Å": 3.44, "bonded": "Ti to 4 Si and 1 Ti; C to 1 Ti (×6)"}, "after": {"eV_against_the_top_on_the_structures_mesh": -0.48, "parting_Ti1–C18_Å": 4.23, "bonded": "Ti to 3 Si and 2 Ti; C to 1 Ti (×5)"}}, "at_the_top": {"bonds_to_the_slab_Å": {"Ti1–Si(s)": [2.48, 2.8, 3.0, 3.06], "Ti1–Ti(s)": [2.68], "C10–Ti(s)": [2.56], "C12–Ti(s)": [2.41], "C14–Ti(s)": [2.44], "C16–Ti(s)": [2.41], "C18–Ti(s)": [2.41], "C20–Ti(s)": [2.4]}, "own_bonds_Å": {"Ti1–C2": 2.36, "Ti1–C4": 2.41, "C2–C4": 1.42, "Ti1–C6": 2.41, "C4–C6": 1.42, "Ti1–C8": 2.35, "C6–C8": 1.41, "Ti1–C10": 2.27, "C2–C10": 1.43, "C8–C10": 1.44, "C12–C14": 1.42, "C14–C16": 1.42, "C16–C18": 1.42, "C12–C20": 1.42, "C18–C20": 1.42}, "bader_charge_e": 0.08, "bader_charges_e": {"Ti1": 1.2, "C2": -0.15, "C4": -0.14, "C6": -0.14, "C8": -0.15, "C10": -0.28, "C12": -0.14, "C14": -0.14, "C16": -0.15, "C18": -0.16, "C20": -0.15}, "work_function_eV": {"clean": 4.37, "with_it": 3.98}, "d_band_centre_of_the_bonded_atoms_when_clean_eV": 0.96, "largest_move_of_a_slab_atom_Å": 0.47, "wavenumbers_cm-1": "61i 69 80 89 106 118 142 147 177 234 276 292 299 313 352 581 584 588 590 755 771 774 785 795 814 817 818 824 827 869 877 885 892 974 992 996 1003 1040 1042 1048 1060 1104 1118 1233 1238 1328 1353 1355 1359 1404 1410 1413 1417 2869 3108 3128 3129 3133 3140 3145 3146 3152 3183", "structure_Å": "Ti1 0.00 0.00 1.58; C2 1.76 -0.64 3.01; H3 2.79 -0.38 2.82; C4 0.84 0.04 3.84; H5 1.03 0.97 4.38; C6 -0.39 -0.69 3.85; H7 -1.28 -0.41 4.40; C8 -0.22 -1.83 3.04; H9 -0.97 -2.60 2.86; C10 1.09 -1.79 2.46; H11 1.60 -2.63 1.95; C12 2.52 4.93 2.25; H13 2.81 5.97 2.15; C14 3.41 3.84 2.46; H15 4.49 3.91 2.54; C16 2.64 2.67 2.63; H17 3.04 1.68 2.82; C18 1.27 3.04 2.57; H19 0.40 2.41 2.75; C20 1.19 4.43 2.31; H21 0.28 5.03 2.27; Si(s) 2.19 0.88 -0.27; Si(s) -0.53 -0.09 -0.84; Si(s) -0.64 2.26 0.05; Si(s) -1.17 -2.35 0.02; Ti(s) 1.46 -1.54 -0.06; Ti(s) 2.21 3.43 0.39"}}, "notes": ["Whatever has over nine atoms other than H is in a wider cell than the rest. Each energy is taken against its own cell's clean slab."], "doubts": ["Some of these results are doubtful; see the notes after them."], "notes_on_the_results": {"doubts": ["TiCp2* has a ring that lies on the slab, and holds its Ti by only one carbon, so it's well on the way to splitting."]}, "run_times": ["a search for a fragment's poses with the learned potential PET-MAD (141 atoms): 1,893 s on 16 vCPUs (Intel Xeon).", "a search for a step's saddles with the learned potential PET-MAD (141 atoms): 2,108 s on 16 vCPUs (AMD EPYC).", "rev-vdW-DF2 search for a saddle and its ends in our DFT code, with the learned potential PET-MAD choosing the steps (141 atoms): 4,356 s on 16 vCPUs (Intel Xeon).", "rev-vdW-DF2 relaxation of a slab in our DFT code (120 atoms): 102 s on 16 vCPUs (AMD EPYC).", "rev-vdW-DF2 single point on a slab in our DFT code, with a search for lower electronic states, 3 runs (120 to 141 atoms): 82 to 877 s each on 16 vCPUs (AMD EPYC, Intel Xeon).", "r²SCAN+rVV10 single point on a slab in our DFT code, with a search for lower electronic states, 2 runs (120 to 141 atoms): 370 to 564 s each on 16 vCPUs (AMD EPYC, Intel Xeon).", "optB88-vdW single point on a slab in our DFT code, with a search for lower electronic states, 2 runs (120 to 141 atoms): 124 to 191 s each on 16 vCPUs (Intel Xeon).", "RPBE single point on a slab in our DFT code, with a search for lower electronic states, 2 runs (120 to 141 atoms): 67 to 71 s each on 16 vCPUs (AMD EPYC).", "searches for saddles and their ends with a learned potential, and not DFT (141 atoms): 43 s on one shared H100.", "rev-vdW-DF2 force constants of an adsorbate by finite differences in our DFT code, 4 runs (141 atoms): 801 to 1,314 s each on 16 vCPUs (AMD EPYC)."]}